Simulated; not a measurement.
{"formula": "SrMgSi", "space_group": "Pnma", "property": "electronic permittivity and Born charges", "method": {"name": "HSE06 perturbation theory, with the ions held, on the structure from r²SCAN", "program": "dft", "known_error": "In our tests of HSE06 on 19 crystals without moments, the electronic permittivity was typically 2% from the measured one, and at worst 35% too low."}, "notes": ["The indices and the reflectance, at normal incidence, hold well below the gap and above the vibrations, and the polarisability is by Clausius and Mossotti's relation. A single permittivity is a mean over directions, and the single index and the reflectance follow from the mean electronic permittivity. The principal indices are listed lowest first, and the birefringence is their spread.", "Tensors have x along a and y in the plane of a and b, and a Born tensor is that of the atom at its site's listed position, with a row for each direction of the field.", "The structure's stability wasn't tested in HSE06.", "The remaining notes are on the crystal's structure and ground state.", "A real form can lie above another if it is made at high pressure or temperature. DFT can also misrank two forms, as r²SCAN puts rutile above anatase, and hcp Co above bcc."], "caution": "Some of these results are doubtful; see the notes after them.", "values": {"electronic_permittivity": 15.2, "refractive_index": 3.89, "principal_refractive_indices": [3.72, 3.958, 3.997], "birefringence": 0.277, "reflectance_below_the_gap": 0.35, "electronic_polarisability_Å3_per_formula_unit": 15.0, "electronic_permittivity_tensor": [[13.8, 0, 0], [0, 15.7, 0], [0, 0, 16.0]], "born_charges_e": [{"site": "Sr", "mean": 2.34, "tensor": [[2.31, 0, -0.01], [0, 2.36, 0], [0.28, 0, 2.33]]}, {"site": "Mg", "mean": 1.61, "tensor": [[1.51, 0, 0.42], [0, 1.62, 0], [0.15, 0, 1.7]]}, {"site": "Si", "mean": -3.95, "tensor": [[-3.83, 0, 0], [0, -3.98, 0], [-0.34, 0, -4.04]]}]}, "structure": {"cell": {"a": 7.82, "b": 4.597, "c": 8.476}, "sites": [["Sr", "4c", 0.0139, 0.25, 0.1843], ["Mg", "4c", 0.1427, 0.25, 0.5646], ["Si", "4c", 0.2824, 0.25, 0.8923]], "relaxed_in": "r²SCAN", "starting_structure": "a calculated one from the Materials Project"}, "ground_state": {"method": "r²SCAN", "program": "dft", "energy_above_hull_meV_per_atom": 12, "magnetic_order": "none"}, "notes_on_the_results": {"notes": ["Where the gap without exact exchange is narrow or closed, as it is here, HSE06's electronic permittivity can be far off.", "The remaining notes are on the crystal's structure and ground state.", "The crystal lies 12 meV per atom above another structure of this formula, one built by analogy with a form of BaMgSi, in space group P4/nmm.", "In r²SCAN, a gap as narrow as this crystal's is often half the real one, or less."]}, "run_times": {"this_property": ["HSE06 single point (12 atoms, 45 k-points): 21 s on 16 vCPUs (AMD EPYC).", "HSE06 DFPT permittivity and Born charges with their ground state (12 atoms, 45 k-points, 896-point k-mesh for the field's response in a reduced basis, 2,880-point k-mesh for the sum of the electric susceptibility, 12-point k-mesh for the exact exchange in that response): 23 min on 32 vCPUs (AMD EPYC).", "Together these used 12 vCPU-hours."]}}